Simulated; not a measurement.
{"material": "amorphous Ti₀.₈Hf₀.₂O₁.₄₅N₀.₃₆ on GaN", "family": "amorphous insulators on GaN and silicon carbide", "design": {"channel": "GaN", "host": "Ti", "guest": "Hf", "share": 0.2, "nitrogen": 0.2}, "what": "one cell of amorphous Ti₀.₈Hf₀.₂O₁.₄₅N₀.₃₆", "formula": "Hf8Ti31N14O57", "method": "Quenched from the melt with the learned potential PET-MAD, which also gave the vibrations, and relaxed with its cell in r²SCAN (our DFT code). The gap with vibrations is from one snapshot, so its difference from the gap at rest is noisy. A gap is at Γ. It passes over one filled level for every 20 anions, and up to as many empty ones that are spread over fewer than ten atoms. The optical permittivity is from r²SCAN in VASP.", "check_against_measurements": {"summary": "Barriers for holes were compared with 18 photoemission values from three groups, mostly of simple oxides on GaN. A change of insulator within one group's values was 0.63 eV off, against 1.03 eV for predicting no change, but among the metal oxides alone it was hardly better than predicting no change. Barriers for electrons failed the same check (1.6 eV off, no better than no change), and oxynitrides, the interface's own dipole and the other properties are unchecked.", "properties": {"barrier for holes": {"bar": "missed, with an error in a change of 0.63 eV, where 0.5 was allowed and predicting no change gives 1.03", "least_change_taken_as_resolved": "0.65 eV"}}, "failed": {"barrier for electrons": "an error in a change of 1.63 eV, against a bar of 0.50 and 1.60 for predicting no change"}}, "known_limit": "Against 12 measured cases on GaN and SiC, ten of this method's conduction edges were within about 0.8 eV, as often high as low. MgO's was about 3 eV too low, and that of an oxide of Al and Ti 1.5 eV too high. So a change in the barrier for electrons between insulators was no better than predicting none.", "caveats": ["By our own rule, a cell is partly crystallised if its cations' strongest Bragg peak is over half a perfect crystal's. Glassy ones have 0.15 to 0.4 of it, and some lie between.", "The hybrid's gaps of these glasses can miss those of real films by about 2 eV either way. Silica's is 9.9 eV against a measured 8.9 (Afanas'ev and Stesmans, 2000), and MgO's barriers on GaN are 2.3 eV for holes and 0.1 for electrons, against a measured 1.2 and 2.8 (Supardan and colleagues, 2019)."], "quench_ps": 14.4, "partly_crystallised": false, "gap_ev": {"r2scan": 2.633, "hse06": 3.602, "dielectric_dependent_pbe0": 3.731, "dielectric_dependent_pbe0_with_vibrations": 3.651}, "cations": {"Hf": {"anions_around": 7.0, "median_bond_angstrom": 2.125}, "Ti": {"anions_around": 5.419, "median_bond_angstrom": 1.962}}, "largest_force_left_ev_angstrom": 0.036, "structure_from_learned_potential": {"lattice_angstrom": [[11.055, 0.0, 0.0], [0.0, 11.055, 0.0], [0.0, 0.0, 11.055]], "sites_fractional": [["Hf", 0.569, 0.2171, 0.0151], ["O", 0.6102, 0.0676, 0.6535], ["O", 0.5539, 0.065, 0.9003], ["Ti", 0.863, 0.7629, 0.36], ["O", 0.0739, 0.5229, 0.752], ["Ti", 0.9391, 0.9305, 0.8335], ["O", 0.2271, 0.3521, 0.6248], ["O", 0.356, 0.9892, 0.0399], ["O", 0.9231, 0.7408, 0.8561], ["O", 0.25, 0.7107, 0.9628], ["O", 0.3277, 0.936, 0.2886], ["O", 0.7447, 0.1472, 0.9871], ["O", 0.6529, 0.8159, 0.9802], ["Ti", 0.0215, 0.2399, 0.5025], ["N", 0.9805, 0.3323, 0.9684], ["Ti", 0.7142, 0.6373, 0.5911], ["O", 0.8194, 0.0293, 0.2219], ["Ti", 0.7, 0.4398, 0.8409], ["O", 0.4612, 0.5236, 0.0972], ["O", 0.4844, 0.6335, 0.8991], ["Ti", 0.7782, 0.0605, 0.3683], ["O", 0.8137, 0.0073, 0.7822], ["O", 0.0497, 0.0663, 0.8471], ["Ti", 0.2552, 0.0494, 0.1614], ["O", 0.4318, 0.8622, 0.8827], ["Ti", 0.7597, 0.4961, 0.1125], ["N", 0.3786, 0.1213, 0.4798], ["Ti", 0.4868, 0.4337, 0.2429], ["O", 0.1884, 0.4874, 0.0841], ["Ti", 0.0924, 0.1904, 0.9708], ["N", 0.9173, 0.576, 0.0666], ["N", 0.7035, 0.7432, 0.4479], ["Ti", 0.1361, 0.1359, 0.7157], ["Ti", 0.5409, 0.4122, 0.5753], ["Ti", 0.0044, 0.5555, 0.4349], ["O", 0.5544, 0.0615, 0.142], ["Hf", 0.2453, 0.5437, 0.6462], ["Hf", 0.8265, 0.738, 0.028], ["O", 0.687, 0.2081, 0.3338], ["O", 0.9811, 0.8598, 0.6752], ["O", 0.681, 0.49, 0.4847], ["O", 0.4334, 0.2939, 0.9178], ["Hf", 0.7926, 0.358, 0.3584], ["N", 0.2049, 0.8964, 0.5023], ["O", 0.3086, 0.4735, 0.8113], ["Ti", 0.2632, 0.8707, 0.942], ["Hf", 0.3205, 0.3159, 0.4708], ["O", 0.8831, 0.6259, 0.6123], ["O", 0.2067, 0.897, 0.7877], ["O", 0.8848, 0.933, 0.4319], ["Hf", 0.3216, 0.5471, 0.9757], ["Ti", 0.6783, 0.1076, 0.7979], ["O", 0.4634, 0.7983, 0.4408], ["Ti", 0.0329, 0.9074, 0.5249], ["O", 0.9984, 0.2617, 0.6736], ["N", 0.479, 0.7995, 0.1365], ["Ti", 0.0177, 0.4594, 0.1095], ["O", 0.2629, 0.6903, 0.2589], ["N", 0.8757, 0.3629, 0.1893], ["N", 0.4625, 0.2804, 0.6521], ["N", 0.6291, 0.7606, 0.6704], ["Ti", 0.6538, 0.607, 0.3285], ["Ti", 0.5229, 0.9351, 0.0319], ["O", 0.9007, 0.9099, 0.996], ["O", 0.142, 0.9352, 0.0556], ["O", 0.1602, 0.239, 0.4116], ["O", 0.3663, 0.691, 0.6844], ["O", 0.9738, 0.1316, 0.0803], ["Ti", 0.0049, 0.3784, 0.7948], ["Ti", 0.9949, 0.681, 0.7197], ["N", 0.3007, 0.1261, 0.7366], ["O", 0.2133, 0.1892, 0.0699], ["O", 0.1483, 0.7051, 0.6537], ["O", 0.5028, 0.3226, 0.4126], ["O", 0.9048, 0.8005, 0.1991], ["Ti", 0.8542, 0.249, 0.0562], ["O", 0.3226, 0.4129, 0.3053], ["Ti", 0.4392, 0.0993, 0.6376], ["Hf", 0.9847, 0.9642, 0.157], ["O", 0.0522, 0.5163, 0.2747], ["Ti", 0.2281, 0.0522, 0.4157], ["N", 0.6997, 0.6618, 0.1661], ["Ti", 0.393, 0.7853, 0.286], ["O", 0.4321, 0.914, 0.6405], ["O", 0.85, 0.439, 0.788], ["N", 0.6612, 0.4475, 0.2553], ["O", 0.8503, 0.593, 0.3471], ["Ti", 0.4933, 0.7473, 0.7779], ["O", 0.621, 0.505, 0.7044], ["O", 0.006, 0.7403, 0.4388], ["Ti", 0.2764, 0.8402, 0.6451], ["O", 0.1142, 0.0251, 0.2757], ["O", 0.6187, 0.9983, 0.4069], ["O", 0.7118, 0.5788, 0.952], ["N", 0.1716, 0.5393, 0.4651], ["Ti", 0.216, 0.5401, 0.299], ["O", 0.6671, 0.2732, 0.8042], ["N", 0.0806, 0.0776, 0.5543], ["Hf", 0.5093, 0.1439, 0.3183], ["O", 0.4035, 0.4905, 0.5493], ["O", 0.1566, 0.2769, 0.834], ["Ti", 0.5653, 0.6799, 0.0546], ["O", 0.503, 0.2796, 0.1755], ["O", 0.6983, 0.3638, 0.0145], ["O", 0.8859, 0.1883, 0.4241], ["Ti", 0.5803, 0.8632, 0.5241], ["O", 0.4922, 0.5995, 0.3194], ["O", 0.9419, 0.4027, 0.473], ["Ti", 0.3421, 0.2969, 0.7794], ["O", 0.3272, 0.1535, 0.2681]]}, "structure_after_r2scan": {"lattice_angstrom": [[11.272, -0.068, 0.111], [-0.068, 10.897, -0.11], [0.111, -0.11, 10.974]], "sites_fractional": [["Hf", 0.5756, 0.2169, 0.0112], ["O", 0.6046, 0.046, 0.6433], ["O", 0.5589, 0.0597, 0.898], ["Ti", 0.8655, 0.7615, 0.3614], ["O", 0.07, 0.5234, 0.7562], ["Ti", 0.9417, 0.9386, 0.8327], ["O", 0.2223, 0.3285, 0.6235], ["O", 0.3572, 0.9883, 0.0429], ["O", 0.9203, 0.746, 0.8563], ["O", 0.2549, 0.7038, 0.9709], ["O", 0.3261, 0.9348, 0.2889], ["O", 0.747, 0.1453, 0.9974], ["O", 0.6539, 0.8193, 0.9834], ["Ti", 0.0212, 0.2489, 0.498], ["N", 0.9779, 0.3297, 0.9702], ["Ti", 0.7132, 0.6385, 0.591], ["O", 0.8267, 0.0375, 0.2214], ["Ti", 0.698, 0.4391, 0.8417], ["O", 0.4634, 0.5218, 0.0984], ["O", 0.4822, 0.6292, 0.8978], ["Ti", 0.7809, 0.0653, 0.3694], ["O", 0.8153, 0.0087, 0.7783], ["O", 0.0532, 0.0728, 0.838], ["Ti", 0.2582, 0.0566, 0.1623], ["O", 0.4316, 0.8586, 0.8853], ["Ti", 0.7588, 0.4987, 0.1114], ["N", 0.3728, 0.1202, 0.4804], ["Ti", 0.4916, 0.4357, 0.2428], ["O", 0.1899, 0.486, 0.0942], ["Ti", 0.096, 0.1907, 0.9688], ["N", 0.914, 0.579, 0.0606], ["N", 0.7066, 0.7491, 0.454], ["Ti", 0.1445, 0.1567, 0.706], ["Ti", 0.5332, 0.4082, 0.5762], ["Ti", 0.0145, 0.5593, 0.435], ["O", 0.5561, 0.0597, 0.1412], ["Hf", 0.2357, 0.5342, 0.6455], ["Hf", 0.8249, 0.7455, 0.0272], ["O", 0.6899, 0.2147, 0.3418], ["O", 0.9874, 0.862, 0.677], ["O", 0.6756, 0.4927, 0.4887], ["O", 0.4376, 0.3004, 0.9234], ["Hf", 0.7942, 0.3688, 0.3623], ["N", 0.1999, 0.8954, 0.5034], ["O", 0.3054, 0.4703, 0.8102], ["Ti", 0.2646, 0.8667, 0.9471], ["Hf", 0.3125, 0.3185, 0.4564], ["O", 0.879, 0.6304, 0.6171], ["O", 0.2067, 0.8835, 0.794], ["O", 0.8855, 0.9369, 0.4328], ["Hf", 0.3264, 0.5408, 0.9781], ["Ti", 0.6748, 0.097, 0.786], ["O", 0.4711, 0.8086, 0.4375], ["Ti", 0.0307, 0.9145, 0.5253], ["O", 0.9929, 0.2663, 0.6734], ["N", 0.4774, 0.7952, 0.1352], ["Ti", 0.0105, 0.464, 0.1083], ["O", 0.2684, 0.6834, 0.2647], ["N", 0.8757, 0.3696, 0.19], ["N", 0.4692, 0.2738, 0.6604], ["N", 0.6176, 0.7577, 0.6702], ["Ti", 0.6534, 0.6142, 0.329], ["Ti", 0.522, 0.9324, 0.0312], ["O", 0.9041, 0.9178, 0.9972], ["O", 0.1427, 0.9373, 0.053], ["O", 0.1559, 0.2404, 0.4008], ["O", 0.3551, 0.682, 0.6813], ["O", 0.983, 0.1351, 0.0866], ["Ti", 0.9973, 0.378, 0.7994], ["Ti", 0.9924, 0.6796, 0.7206], ["N", 0.3013, 0.1247, 0.7434], ["O", 0.2159, 0.1907, 0.0666], ["O", 0.142, 0.696, 0.6408], ["O", 0.4972, 0.3222, 0.4118], ["O", 0.9052, 0.8022, 0.1989], ["Ti", 0.8582, 0.2413, 0.0639], ["O", 0.3272, 0.4122, 0.2934], ["Ti", 0.432, 0.0932, 0.6357], ["Hf", 0.9903, 0.9653, 0.1594], ["O", 0.0487, 0.5291, 0.2713], ["Ti", 0.2277, 0.0474, 0.4176], ["N", 0.6994, 0.6647, 0.1659], ["Ti", 0.3957, 0.787, 0.2885], ["O", 0.4214, 0.9064, 0.6447], ["O", 0.8459, 0.4405, 0.7896], ["N", 0.6645, 0.4516, 0.2575], ["O", 0.8473, 0.5921, 0.3527], ["Ti", 0.4809, 0.7423, 0.7721], ["O", 0.6173, 0.4979, 0.7075], ["O", 0.0068, 0.7428, 0.4377], ["Ti", 0.2675, 0.8323, 0.6447], ["O", 0.1192, 0.0252, 0.276], ["O", 0.6225, 0.0018, 0.401], ["O", 0.7101, 0.583, 0.9509], ["N", 0.1722, 0.515, 0.4592], ["Ti", 0.2146, 0.5318, 0.2798], ["O", 0.6686, 0.2623, 0.8066], ["N", 0.0833, 0.0848, 0.5523], ["Hf", 0.5166, 0.144, 0.317], ["O", 0.3934, 0.4798, 0.5531], ["O", 0.1555, 0.2873, 0.8373], ["Ti", 0.5679, 0.678, 0.05], ["O", 0.5174, 0.2792, 0.1758], ["O", 0.6968, 0.367, 0.0123], ["O", 0.8884, 0.1947, 0.423], ["Ti", 0.5839, 0.8704, 0.5291], ["O", 0.4954, 0.6004, 0.3235], ["O", 0.941, 0.4102, 0.4761], ["Ti", 0.349, 0.2963, 0.7864], ["O", 0.3366, 0.1585, 0.2662]]}, "run_times": ["r²SCAN and HSE06 on the channel's crystal in our DFT code (4 atoms): 11 s on 16 vCPUs (Intel Xeon).", "melt, quench and vibrations of the glass with PET-MAD, 6 runs (110 atoms): 1,026 to 2,282 s each on 4 vCPUs (AMD EPYC, Intel Xeon).", "r²SCAN relaxation of the glass in our DFT code, 6 runs (110 atoms): 289 to 811 s each on 16 vCPUs (AMD EPYC, Intel Xeon).", "levels of the glass in our DFT code, once with HSE06 and twice with dielectric-dependent PBE0, 6 runs (110 atoms): 410 to 953 s each on 16 vCPUs (AMD EPYC).", "melt and quench of the insulator on the channel with PET-MAD, 10 runs (289 atoms): 1,059 to 1,849 s each on 16 vCPUs (AMD EPYC, Intel Xeon).", "r²SCAN relaxation of the stack in our DFT code, 10 runs (379 atoms): 529 to 1,049 s each on 16 vCPUs (AMD EPYC, Intel Xeon)."]}